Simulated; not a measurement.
{"formula": "Cs2CeBr2Cl4", "space_group": "I4/mmm", "property": "refractive index and optical absorption", "method": {"name": "r²SCAN+rVV10 by independent particles, moved to HSE06's gap, without excitons, local fields, phonons or spin–orbit coupling", "program": "dft", "known_error": "In our tests on 54 crystals with direct gaps over 1.2 eV, it missed the refractive index measured below the gap by 3% on average, while Abbe numbers were about a quarter too high, and absorption near the edge was often only half the measured."}, "notes": ["r²SCAN+rVV10 misplaces the f levels of Ce, so the transitions from or to them are unreliable.", "The onsets share the error of HSE06's gap. In our three tests on gaps that end in an empty f level, HSE06 without spin–orbit coupling lay 0 to 1.1 eV above the measured optical gap.", "The remaining notes are on the crystal's structure and ground state.", "The gap of a halide in r²SCAN+rVV10 is typically 25 to 35% too narrow, by our tests."], "caution": "Some of these results are doubtful; see the notes after them.", "structure": {"cell": {"a": 7.586, "c": 10.575}, "sites": [["Cs", "4d", 0, 0.5, 0.25], ["Ce", "2a", 0, 0, 0], ["Br", "4e", 0, 0, 0.2622], ["Cl", "8h", 0.244, 0.244, 0]], "relaxed_in": "r²SCAN+rVV10", "starting_structure": "a calculated one from the Alexandria database"}, "values": {"refractive_index_at_long_wavelengths": 1.82, "electronic_permittivity": 3.32, "refractive_index_at_589_nm": 1.89, "refractive_index_at_589_nm_by_polarisation": {"across c": 1.86, "along c": 1.95}, "birefringence_at_long_wavelengths": 0.055, "birefringence_at_589_nm": 0.083, "abbe_number": 13, "onset_of_direct_absorption_at_1_per_μm_eV": 3.11, "onset_above_band_gap_eV": 0.23, "onset_of_direct_absorption_at_10_per_μm_eV": 3.39, "direct_absorption_at_589_nm_per_μm": 0, "efficiency_of_an_ideal_solar_cell_0.5_μm_thick_by_direct_absorption_percent": 3.2}, "ground_state": {"method": "r²SCAN+rVV10", "program": "dft", "energy_above_hull_meV_per_atom": 7, "magnetic_order": "none"}, "notes_on_the_results": {"notes": ["Every transition is moved up by 1.29 eV, which makes the least direct gap 2.91 eV, as in HSE06. The band gap in HSE06 is 2.88 eV, and without phonons nothing is absorbed between the two.", "The transition across r²SCAN+rVV10's least direct gap, at Γ, is forbidden or nearly so: its Kane energy 2|p|²/m is under 0.01 eV. No transition at that point up to 3.0 eV higher has a mean Kane energy of 1 eV.", "The polarisations' onsets lie close together: their spread, from where one reaches 1 per μm to where all do, is 0.01 eV.", "Up to 10 eV, the mean ε₂, smoothed by 0.1 eV, has peaks of 1.9 at 3.8 eV, 1.5 at 4.9 eV, 1.3 at 5.6 eV and 2.2 at 7.9 eV.", "Sunlight (AM1.5G) offers 2.5 mA/cm² above the band gap of 2.88 eV, of which a film 500 nm thick on a mirror, with no reflection at its front, absorbs 1.4. With only the radiative loss of a perfect absorber with that gap, a film's efficiency would be 3.2%.", "Spin–orbit coupling, which is left out, narrows the least direct gap by 0.21 eV, and may move the onsets by as much. The Abbe number would be lower, with the edge so near to blue light."]}, "run_times": {"this_property": ["HSE06 single point with band energies (9 atoms, 3×3×3 k-mesh, bands at 5 k-points): 60 s on 16 vCPUs (AMD EPYC).", "r²SCAN+rVV10 single point with independent-particle optics (9 atoms, 75 k-points, 101 bands, k·p interpolation between the k-points): 44 s on 4 vCPUs (AMD EPYC).", "r²SCAN+rVV10 single point with independent-particle optics (9 atoms, 75 k-points, 1 k-point for the optics, 31 empty bands): 44 s on 4 vCPUs (AMD EPYC).", "Together these used 22 vCPU-minutes."]}}